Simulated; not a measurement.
{"formula": "WCr2Al", "space_group": "Imm2", "property": "orbital make-up of the electronic states", "method": {"name": "r²SCAN, with Löwdin's projections of the states", "program": "our DFT code", "known_error": "In our tests on 61 crystals, our DFT code and VASP agreed within 0.05 eV on a centre and 1 point on a share nine times in ten, but another choice of orbitals often changes a share by 10 to 60% of itself, and typically moves a centre by 0.1 eV, or by 0.3 for an early metal's d and 0.7 for a metal's p."}, "notes": ["Our DFT code projects the states on free atoms' orbitals, made orthogonal by Löwdin's method, and our own script averages over energy, so counts and shares are approximate.", "A shell's centre is the mean energy of the middle 80% of its filled states, over all its element's atoms, and its marks are the means around their 10% and 90% points. Its count includes its share of the bonds, so a formally empty shell has one too.", "Energies are from the Fermi level, and states are counted down to −17 eV. A shell may have gaps between its marks, so its centre is a mean and needn't be a level. Weight in a distant band can pull a mark far out, and the centre too.", "Densities of states are of both spins, and are converged to about 5%, except beside narrow peaks and in dips. Those at the Fermi level are averaged over about 0.1 eV, so beside a steep edge they take in its tail.", "The rest of the states lies in shells that aren't named, such as most elements' outer s, or in no orbital, as between the atoms. Most metals' empty p shells aren't projected on, so their neighbours' counts and shares take in part of that weight.", "These states are calculated without spin–orbit coupling, which would split W 5d.", "The remaining notes are on the crystal's structure and ground state.", "r²SCAN puts the magnetic metals Cr, Fe and Co too low in energy beside many of their compounds, so one that has been made can seem unstable, most of all where that element is among its competing phases.", "The magnetic orders were compared without spin–orbit coupling, which is strong on W, and can change which is lowest.", "r²SCAN can give a metal moments that are too large, or that the real one lacks, and can choose the wrong order."], "structure": {"cell": {"a": 3.085, "b": 4.219, "c": 8.476}, "sites": [["W", "2a", 0, 0, 0], ["Cr", "2a", 0, 0, 0.4823], ["Cr", "2b", 0, 0.5, 0.7399], ["Al", "2b", 0, 0.5, 0.2364]], "relaxed_in": "r²SCAN", "starting_structure": "a calculated one from the Alexandria database"}, "values": {"filled_shells": {"W 5d": {"electrons_per_atom": 5.0, "centre_eV": -2.7, "lower_mark_eV": -4.8, "upper_mark_eV": -0.9}, "Cr 3d": {"electrons_per_atom": 5.1, "centre_eV": -2.23, "lower_mark_eV": -4.2, "upper_mark_eV": -0.9}, "Al 3p": {"electrons_per_atom": 2.4, "centre_eV": -3.49, "lower_mark_eV": -6.5, "upper_mark_eV": -1.1}}, "states_at_the_fermi_level_per_eV_per_atom": 0.032, "mean_states_per_eV_per_atom_in_ranges_from_the_fermi_level": {"−1.5 to 0 eV": 0.79, "−0.3 to 0 eV": 0.077, "0 to 0.3 eV": 0.059, "0 to 1.5 eV": 0.85}, "shares_at_the_fermi_level_percent": {"Cr 3d": 43, "W 5d": 19, "Al 3p": 13, "the rest": 25}, "states_at_the_fermi_level_per_eV_per_atom_of_its_element": {"W 5d": 0.024, "Cr 3d": 0.028, "Al 3p": 0.017}}, "ground_state": {"method": "r²SCAN", "program": "our DFT code", "energy_above_hull_meV_per_atom": 110, "magnetic_order": "antiferromagnetic"}, "notes_on_the_results": {"notes": ["Within 1.5 eV of the Fermi level the density of states, per eV and atom and averaged over about 0.1 eV, is highest (1.74) at +1.00 eV. Within 1.5 eV of the Fermi level it is lowest (0.022) at +0.05 eV.", "The remaining notes are on the crystal's structure and ground state.", "Another structure of this formula, one built by analogy with a form of Mn₂WAl, in space group Fm-3m, lies 48 meV per atom below the crystal."]}, "run_times": {"this_property": ["Our DFT code, r²SCAN single point with density of states (8 atoms, 540 k-points, 2,688-point k-mesh for the density of states, spin-polarised): 61 s on 16 vCPUs (Intel Xeon)."]}}